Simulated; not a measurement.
{"formula": "La2OSeF2", "space_group": "R-3m", "property": "shifts of the vibrations at Γ with pressure", "method": {"name": "harmonic modes at Γ, from force constants by perturbation theory in r²SCAN, in cells with 2% less and more volume, with the shape and atoms relaxed", "program": "The DFT code, with our own scripts for the modes and their slopes", "known_error": "In our tests on 14 insulators without moments, half of 62 measured slopes, all under 10 cm⁻¹ per GPa, were met within 0.4, and nine in ten within 1.1."}, "notes": ["A Grüneisen parameter is −d ln ν/d ln V, and a slope is that times the frequency over the bulk modulus, both at zero pressure and 0 K.", "In our tests, two codes' Grüneisen parameters differed by up to 0.15 for lines above 170 cm⁻¹, and mostly by up to 0.4 for those from 90 to 150, and none under 90 was compared. For a line near 90 cm⁻¹ that pressure softens fast, they were −5.9 and −4.4.", "Polar modes are taken at their transverse frequencies.", "The remaining notes are on the crystal's structure and ground state.", "The gap in r²SCAN is typically 20 to 30% too narrow, by our tests."], "caution": "The crystal's structure or ground state is in some doubt; see the notes after the results.", "values": {"highest_mode_slope_cm-1_per_GPa": 2.3, "highest_mode_gruneisen_parameter": 0.45, "least_gruneisen_parameter_of_modes_from_50_cm-1": 0.11, "modes": [{"frequency_cm-1": 55, "symmetry": "Eu", "allowed_in": "infrared", "gruneisen_parameter": 2.5, "slope_cm-1_per_GPa": 1.4, "kinetic_energy_and_motion": "La 84%"}, {"frequency_cm-1": 60, "symmetry": "Eg", "allowed_in": "Raman", "gruneisen_parameter": 1.2, "slope_cm-1_per_GPa": 0.7, "kinetic_energy_and_motion": "La 67%, Se 27%"}, {"frequency_cm-1": 92, "symmetry": "Eg", "allowed_in": "Raman", "gruneisen_parameter": 1.7, "slope_cm-1_per_GPa": 1.6, "kinetic_energy_and_motion": "La 88%"}, {"frequency_cm-1": 98, "symmetry": "A2u", "allowed_in": "infrared", "gruneisen_parameter": 1.5, "slope_cm-1_per_GPa": 1.5, "kinetic_energy_and_motion": "La 81%"}, {"frequency_cm-1": 116, "symmetry": "A1g", "allowed_in": "Raman", "gruneisen_parameter": 1.2, "slope_cm-1_per_GPa": 1.4, "kinetic_energy_and_motion": "La 48%, Se 34%, F 18%"}, {"frequency_cm-1": 121, "symmetry": "Eu", "allowed_in": "infrared", "gruneisen_parameter": 2.6, "slope_cm-1_per_GPa": 3.2, "kinetic_energy_and_motion": "Se 79%, La 19%"}, {"frequency_cm-1": 124, "symmetry": "Eg", "allowed_in": "Raman", "gruneisen_parameter": 2.6, "slope_cm-1_per_GPa": 3.4, "kinetic_energy_and_motion": "Se 63%, La 37%"}, {"frequency_cm-1": 145, "symmetry": "A2u", "allowed_in": "infrared", "gruneisen_parameter": 2.2, "slope_cm-1_per_GPa": 3.3, "kinetic_energy_and_motion": "Se 52%, La 31%, F 15%"}, {"frequency_cm-1": 171, "symmetry": "A1g", "allowed_in": "Raman", "gruneisen_parameter": 1.01, "slope_cm-1_per_GPa": 1.8, "kinetic_energy_and_motion": "La 47%, Se 27%, F 25%"}, {"frequency_cm-1": 189, "symmetry": "Eu", "allowed_in": "infrared", "gruneisen_parameter": 2.84, "slope_cm-1_per_GPa": 5.5, "kinetic_energy_and_motion": "F 81%, La 19%; stretches La–F"}, {"frequency_cm-1": 190, "symmetry": "A2u", "allowed_in": "infrared", "gruneisen_parameter": 0.11, "slope_cm-1_per_GPa": 0.2, "kinetic_energy_and_motion": "F 74%, Se 21%"}, {"frequency_cm-1": 218, "symmetry": "A1g", "allowed_in": "Raman", "gruneisen_parameter": 1.04, "slope_cm-1_per_GPa": 2.3, "kinetic_energy_and_motion": "La 57%, Se 31%"}, {"frequency_cm-1": 242, "symmetry": "A1g", "allowed_in": "Raman", "gruneisen_parameter": 0.35, "slope_cm-1_per_GPa": 0.9, "kinetic_energy_and_motion": "F 46%, La 45%"}, {"frequency_cm-1": 249, "symmetry": "Eg", "allowed_in": "Raman", "gruneisen_parameter": 1.94, "slope_cm-1_per_GPa": 5.0, "kinetic_energy_and_motion": "F 95%; stretches La–F"}, {"frequency_cm-1": 257, "symmetry": "Eu", "allowed_in": "infrared", "gruneisen_parameter": 2.25, "slope_cm-1_per_GPa": 6.0, "kinetic_energy_and_motion": "O 92%; stretches La–O"}, {"frequency_cm-1": 300, "symmetry": "A1g", "allowed_in": "Raman", "gruneisen_parameter": 1.68, "slope_cm-1_per_GPa": 5.2, "kinetic_energy_and_motion": "F 99%; stretches La–F"}, {"frequency_cm-1": 315, "symmetry": "Eg", "allowed_in": "Raman", "gruneisen_parameter": 1.39, "slope_cm-1_per_GPa": 4.5, "kinetic_energy_and_motion": "O 99%; stretches La–O"}, {"frequency_cm-1": 330, "symmetry": "A2u", "allowed_in": "infrared", "gruneisen_parameter": 1.29, "slope_cm-1_per_GPa": 4.4, "kinetic_energy_and_motion": "F 77%; stretches La–F"}, {"frequency_cm-1": 365, "symmetry": "Eu", "allowed_in": "infrared", "gruneisen_parameter": 1.85, "slope_cm-1_per_GPa": 6.9, "kinetic_energy_and_motion": "F 97%; stretches La–F"}, {"frequency_cm-1": 369, "symmetry": "Eg", "allowed_in": "Raman", "gruneisen_parameter": 1.76, "slope_cm-1_per_GPa": 6.7, "kinetic_energy_and_motion": "F 97%; stretches La–F"}, {"frequency_cm-1": 381, "symmetry": "A1g", "allowed_in": "Raman", "gruneisen_parameter": 0.67, "slope_cm-1_per_GPa": 2.6, "kinetic_energy_and_motion": "O 98%; stretches La–O"}, {"frequency_cm-1": 508, "symmetry": "A2u", "allowed_in": "infrared", "gruneisen_parameter": 0.45, "slope_cm-1_per_GPa": 2.3, "kinetic_energy_and_motion": "O 78%; stretches La–O"}], "bulk_modulus_GPa": 97, "percent_change_of_axes_for_1_percent_of_volume": {"a": 0.31, "c": 0.39}}, "structure": {"cell": {"a": 4.154, "c": 44.643}, "sites": [["La", "6c", 0, 0, 0.1332], ["La", "6c", 0, 0, 0.2934], ["O", "6c", 0, 0, 0.1862], ["Se", "6c", 0, 0, 0.4207], ["F", "6c", 0, 0, 0.0358], ["F", "6c", 0, 0, 0.348]], "relaxed_in": "r²SCAN", "starting_structure": "a calculated one from the Open Quantum Materials Database"}, "ground_state": {"method": "r²SCAN", "program": "dft", "energy_above_hull_meV_per_atom": 16, "magnetic_order": "none"}, "notes_on_the_results": {"notes": ["A separate calculation of its harmonic spectrum, by frozen waves, found no imaginary mode at its own wavevectors.", "The remaining notes are on the crystal's structure and ground state.", "The crystal lies 16 meV per atom above another structure of this formula, one from OQMD in space group P6_3/m."]}, "run_times": {"this_property": ["r²SCAN relaxation in a fixed cell, 5 runs (12 atoms, 196 k-points): from 7 s (3 steps) to 12 s (4 steps) on 16 vCPUs (AMD EPYC), summing to 48 s.", "r²SCAN DFPT Γ-point phonons with their ground state, 3 runs (12 atoms, 49 k-points): 15 to 22 s each on 16 vCPUs (AMD EPYC), summing to 54 s.", "Together these used 27 vCPU-minutes."]}}